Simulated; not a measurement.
{"formula": "ZnP3", "space_group": "Pmmn", "property": "Seebeck coefficient against doping and temperature", "of": {"carriers": "holes"}, "method": {"name": "Boltzmann equation at a constant relaxation time, on r²SCAN's bands with spin–orbit coupling", "program": "The DFT code and BoltzTraP2 26.3.1", "known_error": "In our tests on six undoped semimetals at 300 K, it had the wrong sign in four, and missed the measured coefficients by 9 to 177 μV/K. In later tests with the DFT code on ScAs and WSi₂, whose bands overlap by over 1 eV, it had the right signs, and missed their small coefficients by up to 7 μV/K. Our only test on a doped crystal whose bands overlap by over 0.1 eV in r²SCAN was Cu₃SbSe₄, which is really a semiconductor, and there it missed measured coefficients by up to 340 μV/K."}, "notes": ["Each mass is that of one parabolic band with as many holes and the same conductivity or Seebeck coefficient. Those are of the holes alone, and count the undoped crystal's own among them. The Seebeck mass is null where no such band was found.", "While one sign of carrier conducts, the coefficient depends on how the relaxation time changes with energy, and not on its length. The second set of values has scattering in proportion to the density of states, which in doped crystals missed measurements by more, nearly always falling short, and sometimes had the wrong sign. Among undoped semimetals it had the measured sign in CoSi, NbP, NbAs, TaAs and ScAs, but on r²SCAN's bands not in Fe₂VAl.", "Doping only moves the Fermi level in the static crystal's bands, which is crude at 10²¹ per cm³. Phonon drag and polarons are left out, and whether the crystal can be so doped or so heated isn't calculated."], "caution": "Some of these results are doubtful; see the notes after them.", "structure": {"origin_choice": 2, "cell": {"a": 4.195, "b": 7.269, "c": 4.863}, "sites": [["Zn", "2a", 0.25, 0.25, 0.0842], ["P", "2b", 0.25, 0.75, 0.1544], ["P", "4e", 0.25, 0.0022, 0.4044]], "relaxed_in": "r²SCAN", "starting_structure": "a calculated one from the Alexandria database"}, "values": {"seebeck_coefficient_microvolt_per_K": null}, "ground_state": {"method": "r²SCAN", "program": "dft", "energy_above_hull_meV_per_atom": 69, "magnetic_order": "none"}, "notes_on_the_results": {"notes": ["The interpolation misses further points by about 43 meV, which is more than our check allows. So the figures are only a guide, and aren't counted as this crystal's values.", "The undoped crystal's own electrons and holes change the coefficient by 10 μV/K or more up to 10²¹ per cm³ at 300 K, up to 10²¹ at 600 K and up to 10²¹ at 900 K, and the second set's often at heavier doping and lower temperature too. Those values, of which some even have their sign reversed, hang on the overlap, and on giving electrons and holes the same relaxation time. r²SCAN can close a real gap.", "The bands have an overlap of 4.67 eV, against an overlap of 4.70 eV without spin–orbit coupling. A narrow gap or an overlap can change much with the method, and these results with it.", "Within 0.3 eV of their top, the valence bands have maxima at the zone-boundary point k = (0.5, 0.5, 0.5) (one valley). Here k is in the reciprocal axes of the conventional cell. Valleys with a barrier of under 15 meV between them count as one.", "BoltzTraP2 interpolated the bands from 832 k-points that symmetry leaves distinct, and misses further points in and around the overlap by about 43 meV.", "If the real crystal has a gap, even HSE06 may leave it too narrow or closed, since the structure was relaxed without one, which can move the bonds that set it.", "The undoped values hang on the overlap, and the coefficient above all on the assumption that electrons and holes have the same relaxation time.", "The values without an axis are for grains of all orientations side by side. It can conduct under 5% as well along b and along c as it does at best, so the coefficient there is of little use, and a few carriers of the other sign can set it.", "The highest power factor is sought among the dopings of 10¹⁷ to 10²¹ per cm³ that give the coefficient the carriers' own sign, and leave the Fermi level within 0.5 eV of the overlap. At 600 and 900 K there is no such doping. At 300 K its coefficient is under 100 μV/K in size, so the carriers' own conduction of heat would leave a poor thermoelectric."]}, "run_times": {"this_property": ["r²SCAN+SOC single point with band energies, 4 runs (8 atoms, 336 k-points): from 11 s (bands at 56 k-points) to 36 s (bands at 260 k-points) on 16 vCPUs, summing to 79 s.", "BoltzTraP2, band interpolation and Boltzmann transport (8 atoms, 14 bands, 832 irreducible k-points): 30 s on 4 vCPUs (AMD EPYC).", "BoltzTraP2, band interpolation and search for valleys (8 atoms, 14 bands, 832 irreducible k-points): 23 s on 4 vCPUs (AMD EPYC).", "Together these used 25 vCPU-minutes."]}}